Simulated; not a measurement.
{"property": "local vibrational modes of a defect", "host": "germanium", "formula": "Ge", "defect": "N on a site of Ge paired with Sb on a site of Ge", "symbol": "N_Ge–Sb_Ge", "charge": "0", "space_group_of_the_host": "Fd-3m", "series": ["Local modes of N on a site of Ge paired with another defect, in germanium", "Local modes of N_Ge–Sb_Ge in germanium, by charge", "Local modes of N_Ge–Sb_Ge(0) across hosts"], "method": "Every value is calculated by DFT, and not measured, in the plane-wave PAW program VASP 6.6.1, and is in the meta-GGA r²SCAN unless it's under another method's name. The cell has 64 sites, on the measured lattice (at 298 K, doi:10.1107/S0021889875010965), with a shifted 2×2×2 k-mesh, a cutoff of 500 eV and the PAW files Ge_d, N_GW_new and Sb_GW. Each run began with a rough one in PBEsol. The form and spin that it starts from were the lowest at this charge in HSE06, in a search of many sites, shapes and spins in our DFT code, on an earlier build, in which this charge is stable for some Fermi levels. That leaves out states whose carrier spreads into the host's bands. Such a search misses a lower form in about 4% of cases. r²SCAN relaxed that start, and moved the light atom (N#1) by ±0.02 Å along three axes. The other force constants began as the perfect supercell's in r²SCAN, with guessed springs for new bonds. Those that a local mode needs were then calculated, by further moves along it, until at least 95% of it lay along calculated moves. That analysis is by our own code. To compare methods, r²SCAN, the screened hybrid HSE06 and the GGAs PBEsol and RPBE were each set to relax the defect in a cell of 64 sites with one k-point, and to move it there along the highest of those modes, up to three (only the highest of a degenerate set), allowing for a small change in their shape. All keep that one lattice. Each method's own would change its values. There is no dispersion term, spin–orbit coupling, temperature or zero-point expansion of the lattice.", "lab_check": "For modes of heavier atoms, r²SCAN passed a check against 45 measured lines in semiconductors, with none in an oxide. It found no mode for one. Its harmonic values of the rest were 2.0% off on average and 9% at worst, and its changes between defects in one host were 8% off, with the right sign in 269 of the 270 that were over 3%. HSE06 was about 2% off, and PBEsol and RPBE 3 to 4% too low. Over both H and heavier atoms, 45 isotope shifts were 4.6% off. Most of the measured lines were read in abstracts, reviews and tables, and no mode in a gap of the host's bands was among them.", "known_error": "No larger cell was tried in this host. In silicon, a cell of this size with this k-mesh mostly gave wavenumbers up to 3% lower than one of 216 sites, and another structure for H beside Pt or Ag. Harder PAW files at 950 eV changed 115 defects' modes by 0.5% on average and 7% at most. Moving every atom changed three defects' by at most 0.2%. A mode near a band's edge can count as local in one cell and not in another, and one can be missed if it's weakly localised, above all in a gap, or if it lies mostly on a displaced neighbour. Under 1,000 cm⁻¹ HSE06's values, which come from its forces, are now and then rough. ", "definitions": "A local mode here lies outside the perfect crystal's phonon bands (over 1% above their top, or in a gap and 2.5% clear of them), and has at least 30% of its kinetic energy on the light atoms and their neighbours. The defect's other atoms may have modes of their own, which are given apart, and only where they were calculated and lie over 2% above the bands. The point group is that of the atoms within about 3 Å of the defect, to 0.05 Å. Modes that it makes degenerate are given as one, at their mean, since the cell's shape and its k-points can split them, and can lower the point group too. Wavenumbers are harmonic unless they're called anharmonic, and are for each element's commonest isotope. Whether a mode shows in infrared absorption or Raman scattering isn't calculated. A light atom's force constants and own wavenumbers are with every other atom held, along its three principal axes, and aren't lines of a spectrum. Its quartiles are those of the wavenumbers among which its kinetic energy along that axis is shared once all atoms move. Inside the host's bands these are rough, since they rest mostly on the perfect crystal's force constants, and are no sharp lines. A small v is a vacancy.", "structure_in_r²SCAN": {"shape": "One Sb lies on a 4-fold site of Ge, with 3 Ge at 2.62 Å and 1 N at 3.14 Å. One N lies 0.92 Å from a 4-fold site of Ge, with 3 Ge at 1.95 Å. Those two atoms are 3.14 Å apart.", "point_group": "C3v", "atoms_Å": {"N#1": "0.000 0.000 0.000", "Ge#2": "0.796 1.589 0.797", "Ge#3": "0.796 -0.797 -1.589", "Ge#4": "-1.590 -0.797 0.797", "Sb#5": "-1.815 1.814 -1.813"}, "largest_force_left_eV/Å": 0.009}, "electrons_in_r²SCAN": {"net_spin_μB": 0, "least_gap_within_one_spin_at_the_k_point_eV": 0.56, "energies_of_other_net_spins_above_it_unrelaxed_with_64_sites_and_one_k_point_eV": {"2 μB": 0.77}}, "top_of_the_host's_phonon_bands_in_r²SCAN": "297 cm⁻¹, from the force constants of a perfect cell of 216 sites.", "local_modes": [{"r²SCAN_wavenumber_cm⁻¹": 565, "degeneracy": 2, "split_in_this_cell_into_cm⁻¹": [565, 564], "lies": "90% above the host's phonon bands", "shares_of_its_kinetic_energy": {"N#1": 0.92, "Ge#2": 0.03, "Ge#3": 0.03, "Ge#4": 0.03}, "isotopes_in_r²SCAN": [{"change": "¹⁵N in place of ¹⁴N at N#1", "wavenumber_cm⁻¹": 547, "shift_cm⁻¹": -17.6}], "by_method_with_64_sites_and_one_k_point_cm⁻¹": {"r²SCAN": 583, "HSE06": 603, "PBEsol": 563, "RPBE": 562}, "methods'_range_as_%_of_their_mean": 7.1}], "light_atoms_in_r²SCAN": [{"atom": "N#1", "neighbours_Å": {"Ge#2": 1.948, "Ge#3": 1.948, "Ge#4": 1.949}, "principal_axes": [{"axis": "0.02 0.72 0.70", "force_constant_eV/Å²": 15.2, "own_wavenumber_cm⁻¹": 544, "quartiles_cm⁻¹": [570, 570, 570]}, {"axis": "0.82 0.39 -0.43", "force_constant_eV/Å²": 15.2, "own_wavenumber_cm⁻¹": 543, "quartiles_cm⁻¹": [560, 560, 560]}, {"axis": "-0.58 0.58 -0.58", "force_constant_eV/Å²": 2.55, "own_wavenumber_cm⁻¹": 223, "quartiles_cm⁻¹": [220, 230, 240]}]}], "bonds_by_method_with_64_sites_and_one_k_point_Å": {"mean from N#1 to Ge#2, Ge#3 and Ge#4": {"r²SCAN": 1.951, "HSE06": 1.941, "PBEsol": 1.956, "RPBE": 1.966}}, "host_crystal": {"primitive_cell_Å": ["0.0000 2.8289 -2.8289", "-2.8285 -2.8288 0.0000", "0.0000 2.8289 2.8289"], "supercell_matrices": {"64 sites": [[2, 4, 2], [2, 0, 2], [2, 0, -2]]}}, "run_times": ["r²SCAN relaxation, force constants and local modes, in VASP, in the small cell, on a 2×2×2 k-mesh (64 atoms): 4,967 s on 32 vCPUs (AMD EPYC).", "r²SCAN relaxation and displacements, in VASP, in the small cell (64 atoms): 1,452 s on 16 vCPUs (AMD EPYC).", "HSE06 relaxation and displacements, in VASP, in the small cell (64 atoms): 2,688 s on 32 vCPUs (AMD EPYC).", "PBEsol relaxation and displacements, in VASP, in the small cell (64 atoms): 615 s on 16 vCPUs (Intel Xeon).", "RPBE relaxation and displacements, in VASP, in the small cell (64 atoms): 706 s on 16 vCPUs (Intel Xeon).", "r²SCAN single point at another spin, in VASP, in the small cell (64 atoms): 201 s on 32 vCPUs (AMD EPYC)."]}